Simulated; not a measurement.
{"material": "amorphous Zr₀.₉Al₀.₁O₁.₉₅ on 3C-SiC", "family": "amorphous insulators on silicon, germanium and other cubic channels", "design": {"channel": "3C-SiC", "host": "Zr", "guest": "Al", "share": 0.1, "nitrogen": 0}, "what": "one periodic stack of amorphous Zr₀.₉Al₀.₁O₁.₉₅ and 3C-SiC(001), with two interfaces", "formula": "Al2Zr22C60O67Si70", "method": "A stack is periodic, with two abrupt interfaces on 3C-SiC(001), and has no native oxide, interlayer, hydrogen or fixed charge. Both of the channel's faces end in Si. The insulator has just enough extra anions to take the electrons of the faces' cut bonds. The insulator was melted and quenched between the faces by the learned potential PET-MAD, with every mass set to 25 u, under restraints that keep the channel whole, its back bonds free of anions, the anions apart and the film unpolarised. Then r²SCAN relaxed it for up to about eight steps at one k-point, with the channel's inner planes held, and lined up the two sides by the potentials at their atoms. The insulator's edges are medians over 6 cells of the glass alone, which PET-MAD quenched and r²SCAN relaxed. They are from PBE0 with 1/ε∞ of exact exchange, in one snapshot of PET-MAD's zero-point and 300 K vibrations. The channel's edges are HSE06's at r²SCAN's lattice, with the valence edge raised as spin–orbit coupling raises r²SCAN's. The code is our DFT code, but for the channel's lattice and spin–orbit shift and the glass's ε∞, which are VASP's.", "check_against_measurements": {"summary": "This method failed its check, against internal photoemission from one group on 12 channels and photoemission from seven groups on silicon. Between channels, a change in the insulator's conduction edge over the channel's valence edge was 0.68 eV off (root mean square), where 0.5 was allowed and predicting no change gives 0.70. A change of insulator was 0.69 eV off for electrons, against 0.64, and 0.87 for holes, against 0.92. Without silica, both were about twice as far off as predicting no change. Against internal photoemission, the conduction edges of insulators other than silica lay 0.5 eV too low on silicon, on average, and 0.5 eV too high on germanium. Barriers for holes were 0.7 eV too high on average, and Al₂O₃'s and HfO₂'s on silicon 0.9 to 2.3 eV too high. Nine of the alloy channels weren't compared, SiGe among them. The channel's gap, which the barrier for electrons subtracts, is unchecked, as are the density, the permittivity and the bonds.", "properties": {}}, "caveats": ["The potential feels no long-range field, and it sets where the ions near the interface end up, and so the interface's dipole. Melting eight pairs again in r²SCAN moved their mean barriers by up to 0.7 eV, and the standard errors leave that out.", "A stack has a gap if r²SCAN gives it over 0.3 eV at its one k-point. The others are averaged in, and the mean is unsound if they are the majority.", "By our own rule, a cell is partly crystallised if its cations' strongest Bragg peak is over half a perfect crystal's. Glassy ones have 0.15 to 0.4 of it, and some lie between.", "The hybrid's gaps of these glasses can miss those of real films by about 2 eV either way. Silica's is 9.9 eV against a measured 8.9 (Afanas'ev and Stesmans, 2000)."], "this_stack": {"electron_barrier_ev": 2.099, "hole_barrier_ev": 1.325, "r2scan_gap_at_one_k_point_ev": 2.688}, "mean_of_all_stacks": {"electron_barrier_ev": 2.302, "hole_barrier_ev": 1.122, "percent_with_a_gap": 100.0}, "partly_crystallised": false, "strongest_bragg_peak_of_the_cations": 0.407, "mean_atom_of_the_channel_faces": {"bonds_to_insulator_anions": 2.0, "bonds_to_insulator_cations": 0.0, "bonds_along_the_face": 0.0, "share_with_under_four_bonds": 0.0}, "largest_force_left_ev_angstrom": 0.038, "quench_ps": 13.8, "structure_from_learned_potential": {"lattice_angstrom": [[8.708, 4.354, 0.0], [-4.354, 8.708, 0.0], [0.0, 0.0, 28.48]], "sites_fractional": [["Si", 0.016, 0.0076, 0.4554], ["Si", 0.2993, 0.1015, 0.4558], ["Si", 0.232, 0.4084, 0.463], ["Si", 0.516, 0.5081, 0.4565], ["Si", 0.3708, 0.8052, 0.4614], ["Si", 0.728, 0.8984, 0.4624], ["Si", 0.5843, 0.1957, 0.4572], ["Si", 0.8643, 0.3062, 0.4682], ["Si", 0.8011, 0.603, 0.4571], ["Si", 0.0903, 0.6987, 0.4555], ["C", 0.2522, 0.2561, 0.4215], ["C", 0.3442, 0.951, 0.4187], ["C", 0.4512, 0.6599, 0.4228], ["C", 0.5504, 0.3506, 0.4194], ["C", 0.6481, 0.0421, 0.4239], ["C", 0.7534, 0.7531, 0.4202], ["C", 0.8479, 0.4487, 0.4222], ["C", 0.9489, 0.1614, 0.4249], ["C", 0.0507, 0.8525, 0.4183], ["C", 0.1511, 0.5452, 0.4226], ["Si", 0.099, 0.2064, 0.3839], ["Si", 0.1995, 0.9005, 0.3804], ["Si", 0.3012, 0.6012, 0.383], ["Si", 0.4004, 0.3014, 0.3815], ["Si", 0.4994, 0.9958, 0.3829], ["Si", 0.6, 0.7048, 0.3829], ["Si", 0.7009, 0.3995, 0.3819], ["Si", 0.7998, 0.1014, 0.3841], ["Si", 0.9006, 0.8012, 0.381], ["Si", 0.0005, 0.4954, 0.3836], ["C", 0.15, 0.05, 0.344], ["C", 0.45, 0.15, 0.344], ["C", 0.35, 0.45, 0.344], ["C", 0.65, 0.55, 0.344], ["C", 0.55, 0.85, 0.344], ["C", 0.85, 0.95, 0.344], ["C", 0.75, 0.25, 0.344], ["C", 0.05, 0.35, 0.344], ["C", 0.95, 0.65, 0.344], ["C", 0.25, 0.75, 0.344], ["Si", 0.0, 0.0, 0.3058], ["Si", 0.3, 0.1, 0.3058], ["Si", 0.2, 0.4, 0.3058], ["Si", 0.5, 0.5, 0.3058], ["Si", 0.4, 0.8, 0.3058], ["Si", 0.7, 0.9, 0.3058], ["Si", 0.6, 0.2, 0.3058], ["Si", 0.9, 0.3, 0.3058], ["Si", 0.8, 0.6, 0.3058], ["Si", 0.1, 0.7, 0.3058], ["C", 0.25, 0.25, 0.2675], ["C", 0.35, 0.95, 0.2675], ["C", 0.45, 0.65, 0.2675], ["C", 0.55, 0.35, 0.2675], ["C", 0.65, 0.05, 0.2675], ["C", 0.75, 0.75, 0.2675], ["C", 0.85, 0.45, 0.2675], ["C", 0.95, 0.15, 0.2675], ["C", 0.05, 0.85, 0.2675], ["C", 0.15, 0.55, 0.2675], ["Si", 0.1, 0.2, 0.2293], ["Si", 0.2, 0.9, 0.2293], ["Si", 0.3, 0.6, 0.2293], ["Si", 0.4, 0.3, 0.2293], ["Si", 0.5, 1.0, 0.2293], ["Si", 0.6, 0.7, 0.2293], ["Si", 0.7, 0.4, 0.2293], ["Si", 0.8, 0.1, 0.2293], ["Si", 0.9, 0.8, 0.2293], ["Si", 1.0, 0.5, 0.2293], ["C", 0.15, 0.05, 0.1911], ["C", 0.45, 0.15, 0.1911], ["C", 0.35, 0.45, 0.1911], ["C", 0.65, 0.55, 0.1911], ["C", 0.55, 0.85, 0.1911], ["C", 0.85, 0.95, 0.1911], ["C", 0.75, 0.25, 0.1911], ["C", 0.05, 0.35, 0.1911], ["C", 0.95, 0.65, 0.1911], ["C", 0.25, 0.75, 0.1911], ["Si", 0.0, 0.0, 0.1529], ["Si", 0.3, 0.1, 0.1529], ["Si", 0.2, 0.4, 0.1529], ["Si", 0.5, 0.5, 0.1529], ["Si", 0.4, 0.8, 0.1529], ["Si", 0.7, 0.9, 0.1529], ["Si", 0.6, 0.2, 0.1529], ["Si", 0.9, 0.3, 0.1529], ["Si", 0.8, 0.6, 0.1529], ["Si", 0.1, 0.7, 0.1529], ["C", 0.25, 0.25, 0.1147], ["C", 0.35, 0.95, 0.1147], ["C", 0.45, 0.65, 0.1147], ["C", 0.55, 0.35, 0.1147], ["C", 0.65, 0.05, 0.1147], ["C", 0.75, 0.75, 0.1147], ["C", 0.85, 0.45, 0.1147], ["C", 0.95, 0.15, 0.1147], ["C", 0.05, 0.85, 0.1147], ["C", 0.15, 0.55, 0.1147], ["Si", 0.0998, 0.201, 0.0758], ["Si", 0.2007, 0.8983, 0.0801], ["Si", 0.2987, 0.5966, 0.0755], ["Si", 0.4028, 0.3014, 0.0745], ["Si", 0.5014, 0.0006, 0.0789], ["Si", 0.5986, 0.6986, 0.0772], ["Si", 0.6983, 0.3995, 0.0731], ["Si", 0.799, 0.1015, 0.0771], ["Si", 0.8987, 0.7986, 0.0789], ["Si", 0.9988, 0.4966, 0.0734], ["C", 0.1537, 0.0443, 0.043], ["C", 0.4553, 0.1457, 0.0393], ["C", 0.3495, 0.4492, 0.0309], ["C", 0.6427, 0.5542, 0.0346], ["C", 0.5488, 0.8517, 0.042], ["C", 0.8512, 0.948, 0.0423], ["C", 0.7477, 0.2448, 0.0344], ["C", 0.0492, 0.3452, 0.0299], ["C", 0.9429, 0.6524, 0.0396], ["C", 0.2474, 0.7526, 0.0416], ["Si", 0.0062, 0.9877, 0.0072], ["Si", 0.3041, 0.0844, 0.0069], ["Si", 0.2099, 0.3711, 0.9902], ["Si", 0.488, 0.535, 0.9928], ["Si", 0.3946, 0.8144, 0.0064], ["Si", 0.7014, 0.8982, 0.0062], ["Si", 0.6012, 0.1731, 0.9965], ["Si", 0.9006, 0.2614, 0.9926], ["Si", 0.7924, 0.6201, 0.9986], ["Si", 0.0919, 0.7151, 0.0061], ["Zr", 0.3563, 0.1082, 0.6959], ["O", 0.052, 0.8739, 0.6074], ["O", 0.6504, 0.499, 0.6935], ["O", 0.8016, 0.3625, 0.8486], ["O", 0.2207, 0.5354, 0.6134], ["O", 0.7058, 0.5194, 0.7796], ["Zr", 0.383, 0.27, 0.8942], ["O", 0.489, 0.2996, 0.7633], ["O", 0.9761, 0.1181, 0.9758], ["Zr", 0.8498, 0.5758, 0.834], ["O", 0.3789, 0.9486, 0.6476], ["O", 0.884, 0.0702, 0.5725], ["O", 0.9449, 0.6589, 0.4845], ["O", 0.3303, 0.3268, 0.6681], ["O", 0.995, 0.5511, 0.7788], ["O", 0.9067, 0.1195, 0.6635], ["O", 0.4202, 0.6119, 0.8077], ["Zr", 0.8395, 0.8606, 0.5607], ["O", 0.7379, 0.326, 0.6135], ["Zr", 0.5372, 0.3744, 0.6497], ["O", 0.5075, 0.4879, 0.9379], ["O", 0.3801, 0.1086, 0.8552], ["O", 0.503, 0.8446, 0.8639], ["O", 0.541, 0.3404, 0.8598], ["Zr", 0.4088, 0.9733, 0.568], ["O", 0.2696, 0.6414, 0.8793], ["O", 0.0361, 0.3679, 0.7101], ["O", 0.8801, 0.6582, 0.5824], ["Zr", 0.5302, 0.6144, 0.7451], ["O", 0.9297, 0.5286, 0.6562], ["O", 0.4404, 0.8901, 0.5027], ["O", 0.681, 0.5928, 0.8773], ["O", 0.5482, 0.2456, 0.9485], ["O", 0.4084, 0.6263, 0.6845], ["O", 0.0574, 0.3121, 0.6034], ["Zr", 0.8961, 0.4355, 0.5868], ["O", 0.2649, 0.4818, 0.7507], ["O", 0.2165, 0.1936, 0.7512], ["Zr", 0.2998, 0.7566, 0.6425], ["O", 0.8469, 0.7792, 0.8237], ["Zr", 0.2632, 0.359, 0.5764], ["Zr", 0.6968, 0.3949, 0.9111], ["O", 0.69, 0.8305, 0.5129], ["O", 0.7447, 0.7671, 0.975], ["O", 0.7185, 0.2376, 0.4874], ["O", 0.1577, 0.0511, 0.4851], ["O", 0.5896, 0.8008, 0.763], ["Zr", 0.1923, 0.556, 0.8142], ["Al", 0.3156, 0.3199, 0.7767], ["O", 0.8832, 0.9543, 0.4862], ["Zr", 0.0642, 0.0885, 0.6107], ["O", 0.0499, 0.853, 0.9766], ["Zr", 0.0171, 0.1619, 0.7241], ["Zr", 0.7956, 0.8735, 0.7682], ["Zr", 0.9358, 0.7391, 0.652], ["O", 0.2216, 0.4004, 0.9318], ["Al", 0.1492, 0.5562, 0.9134], ["O", 0.8433, 0.73, 0.717], ["O", 0.3486, 0.9495, 0.976], ["O", 0.2665, 0.2115, 0.9731], ["O", 0.9426, 0.0093, 0.7612], ["O", 0.5609, 0.1728, 0.6673], ["O", 0.438, 0.156, 0.486], ["Zr", 0.4831, 0.6542, 0.8755], ["O", 0.8352, 0.2789, 0.9415], ["O", 0.1292, 0.6997, 0.6825], ["Zr", 0.8565, 0.4836, 0.7239], ["O", 0.1681, 0.3664, 0.5129], ["O", 0.659, 0.552, 0.485], ["O", 0.5959, 0.0347, 0.5771], ["O", 0.7772, 0.8797, 0.6279], ["O", 0.8192, 0.2833, 0.7468], ["O", 0.2613, 0.1331, 0.5804], ["O", 0.0329, 0.5484, 0.8681], ["O", 0.6663, 0.0656, 0.7993], ["O", 0.8189, 0.5208, 0.9561], ["O", 0.1269, 0.5942, 0.971], ["O", 0.3556, 0.779, 0.5788], ["O", 0.3894, 0.986, 0.7498], ["O", 0.657, 0.0279, 0.9747], ["Zr", 0.7284, 0.1049, 0.6249], ["O", 0.156, 0.0772, 0.6754], ["O", 0.3809, 0.4632, 0.4864], ["O", 0.9051, 0.378, 0.518], ["Zr", 0.4839, 0.9777, 0.8106], ["O", 0.4361, 0.6889, 0.9724], ["O", 0.2619, 0.371, 0.8349], ["Zr", 0.6734, 0.2838, 0.797], ["Zr", 0.1817, 0.4848, 0.682], ["O", 0.463, 0.3908, 0.5863], ["O", 0.2256, 0.7454, 0.4851]]}, "structure_after_r2scan": {"lattice_angstrom": [[8.708, 4.354, 0.0], [-4.354, 8.708, 0.0], [0.0, 0.0, 28.48]], "sites_fractional": [["Si", 0.0128, 0.0059, 0.4556], ["Si", 0.2991, 0.1005, 0.4562], ["Si", 0.2309, 0.4075, 0.4615], ["Si", 0.5153, 0.5068, 0.4561], ["Si", 0.3696, 0.8052, 0.4621], ["Si", 0.7255, 0.8958, 0.4595], ["Si", 0.586, 0.1956, 0.456], ["Si", 0.866, 0.3053, 0.4663], ["Si", 0.8009, 0.6011, 0.4559], ["Si", 0.0899, 0.6974, 0.455], ["C", 0.2526, 0.2548, 0.4211], ["C", 0.3447, 0.9501, 0.4191], ["C", 0.451, 0.6598, 0.4231], ["C", 0.5502, 0.3506, 0.4188], ["C", 0.6477, 0.0414, 0.4228], ["C", 0.7538, 0.751, 0.4187], ["C", 0.8479, 0.4475, 0.421], ["C", 0.9484, 0.16, 0.4245], ["C", 0.0499, 0.8519, 0.4183], ["C", 0.1514, 0.5449, 0.4219], ["Si", 0.099, 0.2054, 0.3838], ["Si", 0.1993, 0.9003, 0.3808], ["Si", 0.3013, 0.6014, 0.3831], ["Si", 0.4003, 0.3011, 0.3814], ["Si", 0.4987, 0.9955, 0.3827], ["Si", 0.5996, 0.7041, 0.3826], ["Si", 0.7006, 0.3994, 0.3816], ["Si", 0.7998, 0.101, 0.3838], ["Si", 0.901, 0.8007, 0.3807], ["Si", 0.0004, 0.4954, 0.3832], ["C", 0.15, 0.05, 0.344], ["C", 0.45, 0.15, 0.344], ["C", 0.35, 0.45, 0.344], ["C", 0.65, 0.55, 0.344], ["C", 0.55, 0.85, 0.344], ["C", 0.85, 0.95, 0.344], ["C", 0.75, 0.25, 0.344], ["C", 0.05, 0.35, 0.344], ["C", 0.95, 0.65, 0.344], ["C", 0.25, 0.75, 0.344], ["Si", 0.0, 0.0, 0.3058], ["Si", 0.3, 0.1, 0.3058], ["Si", 0.2, 0.4, 0.3058], ["Si", 0.5, 0.5, 0.3058], ["Si", 0.4, 0.8, 0.3058], ["Si", 0.7, 0.9, 0.3058], ["Si", 0.6, 0.2, 0.3058], ["Si", 0.9, 0.3, 0.3058], ["Si", 0.8, 0.6, 0.3058], ["Si", 0.1, 0.7, 0.3058], ["C", 0.25, 0.25, 0.2675], ["C", 0.35, 0.95, 0.2675], ["C", 0.45, 0.65, 0.2675], ["C", 0.55, 0.35, 0.2675], ["C", 0.65, 0.05, 0.2675], ["C", 0.75, 0.75, 0.2675], ["C", 0.85, 0.45, 0.2675], ["C", 0.95, 0.15, 0.2675], ["C", 0.05, 0.85, 0.2675], ["C", 0.15, 0.55, 0.2675], ["Si", 0.1, 0.2, 0.2293], ["Si", 0.2, 0.9, 0.2293], ["Si", 0.3, 0.6, 0.2293], ["Si", 0.4, 0.3, 0.2293], ["Si", 0.5, 1.0, 0.2293], ["Si", 0.6, 0.7, 0.2293], ["Si", 0.7, 0.4, 0.2293], ["Si", 0.8, 0.1, 0.2293], ["Si", 0.9, 0.8, 0.2293], ["Si", 1.0, 0.5, 0.2293], ["C", 0.15, 0.05, 0.1911], ["C", 0.45, 0.15, 0.1911], ["C", 0.35, 0.45, 0.1911], ["C", 0.65, 0.55, 0.1911], ["C", 0.55, 0.85, 0.1911], ["C", 0.85, 0.95, 0.1911], ["C", 0.75, 0.25, 0.1911], ["C", 0.05, 0.35, 0.1911], ["C", 0.95, 0.65, 0.1911], ["C", 0.25, 0.75, 0.1911], ["Si", 0.0, 0.0, 0.1529], ["Si", 0.3, 0.1, 0.1529], ["Si", 0.2, 0.4, 0.1529], ["Si", 0.5, 0.5, 0.1529], ["Si", 0.4, 0.8, 0.1529], ["Si", 0.7, 0.9, 0.1529], ["Si", 0.6, 0.2, 0.1529], ["Si", 0.9, 0.3, 0.1529], ["Si", 0.8, 0.6, 0.1529], ["Si", 0.1, 0.7, 0.1529], ["C", 0.25, 0.25, 0.1147], ["C", 0.35, 0.95, 0.1147], ["C", 0.45, 0.65, 0.1147], ["C", 0.55, 0.35, 0.1147], ["C", 0.65, 0.05, 0.1147], ["C", 0.75, 0.75, 0.1147], ["C", 0.85, 0.45, 0.1147], ["C", 0.95, 0.15, 0.1147], ["C", 0.05, 0.85, 0.1147], ["C", 0.15, 0.55, 0.1147], ["Si", 0.1004, 0.2006, 0.0755], ["Si", 0.2008, 0.8983, 0.0798], ["Si", 0.2995, 0.5969, 0.0751], ["Si", 0.4033, 0.3013, 0.0744], ["Si", 0.5014, 0.0004, 0.0787], ["Si", 0.5989, 0.6984, 0.0768], ["Si", 0.6993, 0.3999, 0.0731], ["Si", 0.7997, 0.1009, 0.077], ["Si", 0.8989, 0.7984, 0.0786], ["Si", 0.9996, 0.497, 0.0733], ["C", 0.1541, 0.0441, 0.0426], ["C", 0.4553, 0.1457, 0.0393], ["C", 0.3523, 0.4496, 0.0306], ["C", 0.645, 0.554, 0.0341], ["C", 0.5489, 0.8518, 0.0418], ["C", 0.8512, 0.9476, 0.0421], ["C", 0.7501, 0.2453, 0.0348], ["C", 0.0516, 0.3458, 0.0299], ["C", 0.9443, 0.6528, 0.0392], ["C", 0.2478, 0.7527, 0.0413], ["Si", 0.0061, 0.9875, 0.007], ["Si", 0.3044, 0.0844, 0.0064], ["Si", 0.2135, 0.3729, 0.9907], ["Si", 0.4919, 0.5344, 0.9917], ["Si", 0.3952, 0.8138, 0.0061], ["Si", 0.7013, 0.899, 0.0059], ["Si", 0.6038, 0.1743, 0.9978], ["Si", 0.9038, 0.2622, 0.9932], ["Si", 0.7944, 0.6215, 0.9982], ["Si", 0.0928, 0.7154, 0.0055], ["Zr", 0.3854, 0.1144, 0.7023], ["O", 0.1114, 0.8718, 0.6245], ["O", 0.6563, 0.4926, 0.6933], ["O", 0.8227, 0.3598, 0.8489], ["O", 0.2376, 0.5026, 0.6144], ["O", 0.7266, 0.5111, 0.7782], ["Zr", 0.3956, 0.2748, 0.8971], ["O", 0.5005, 0.2373, 0.7711], ["O", 0.9748, 0.1176, 0.9759], ["Zr", 0.8714, 0.5732, 0.8328], ["O", 0.4005, 0.9631, 0.6503], ["O", 0.9153, 0.0427, 0.5742], ["O", 0.945, 0.6548, 0.4823], ["O", 0.3829, 0.3251, 0.6765], ["O", 0.0204, 0.5444, 0.7789], ["O", 0.9366, 0.1263, 0.6626], ["O", 0.4419, 0.6207, 0.8079], ["Zr", 0.8119, 0.8649, 0.5598], ["O", 0.7618, 0.3068, 0.6097], ["Zr", 0.5716, 0.361, 0.6463], ["O", 0.5181, 0.4929, 0.936], ["O", 0.3835, 0.1148, 0.8574], ["O", 0.5248, 0.8583, 0.8596], ["O", 0.5618, 0.3271, 0.8595], ["Zr", 0.4341, 0.965, 0.5716], ["O", 0.2889, 0.6464, 0.879], ["O", 0.0631, 0.3811, 0.7033], ["O", 0.9, 0.686, 0.5791], ["Zr", 0.5509, 0.6207, 0.7444], ["O", 0.9078, 0.527, 0.6496], ["O", 0.4292, 0.89, 0.5058], ["O", 0.6941, 0.5921, 0.8733], ["O", 0.5561, 0.2537, 0.9506], ["O", 0.4084, 0.6426, 0.6914], ["O", 0.0709, 0.2955, 0.5969], ["Zr", 0.9177, 0.4229, 0.5852], ["O", 0.3024, 0.4633, 0.7564], ["O", 0.228, 0.191, 0.7576], ["Zr", 0.3016, 0.781, 0.6492], ["O", 0.8735, 0.7755, 0.8223], ["Zr", 0.2815, 0.3489, 0.571], ["Zr", 0.7075, 0.3975, 0.9103], ["O", 0.6778, 0.8232, 0.5078], ["O", 0.7436, 0.768, 0.9747], ["O", 0.7205, 0.2364, 0.4859], ["O", 0.1554, 0.0507, 0.4841], ["O", 0.6189, 0.803, 0.7572], ["Zr", 0.2162, 0.5578, 0.8144], ["Al", 0.3372, 0.3033, 0.7856], ["O", 0.8768, 0.952, 0.4856], ["Zr", 0.0932, 0.0819, 0.6123], ["O", 0.0502, 0.8536, 0.9764], ["Zr", 0.0402, 0.1726, 0.7252], ["Zr", 0.8186, 0.8722, 0.7675], ["Zr", 0.9535, 0.7351, 0.6502], ["O", 0.2363, 0.407, 0.9331], ["Al", 0.1672, 0.5622, 0.9132], ["O", 0.8682, 0.7154, 0.7174], ["O", 0.3496, 0.9492, 0.9758], ["O", 0.2671, 0.2119, 0.9725], ["O", 0.9657, 0.0007, 0.7515], ["O", 0.5963, 0.1616, 0.6695], ["O", 0.4409, 0.1556, 0.4848], ["Zr", 0.502, 0.6695, 0.8748], ["O", 0.8446, 0.285, 0.9415], ["O", 0.1388, 0.6718, 0.6837], ["Zr", 0.8821, 0.4902, 0.7214], ["O", 0.1672, 0.364, 0.5111], ["O", 0.6588, 0.5495, 0.4836], ["O", 0.6351, 0.0007, 0.5784], ["O", 0.8021, 0.8803, 0.6358], ["O", 0.8509, 0.2848, 0.7468], ["O", 0.2846, 0.1244, 0.578], ["O", 0.0534, 0.5506, 0.8674], ["O", 0.7009, 0.0629, 0.7993], ["O", 0.8233, 0.5269, 0.9547], ["O", 0.128, 0.5964, 0.9698], ["O", 0.3827, 0.7742, 0.5878], ["O", 0.401, 0.9727, 0.7523], ["O", 0.6569, 0.0294, 0.9748], ["Zr", 0.7594, 0.0929, 0.6302], ["O", 0.189, 0.1092, 0.6759], ["O", 0.3806, 0.4604, 0.4862], ["O", 0.9079, 0.3778, 0.5156], ["Zr", 0.5017, 0.0044, 0.8108], ["O", 0.437, 0.6883, 0.972], ["O", 0.2829, 0.375, 0.8402], ["Zr", 0.7037, 0.2794, 0.7975], ["Zr", 0.2337, 0.4821, 0.6858], ["O", 0.4805, 0.3697, 0.5845], ["O", 0.2248, 0.7425, 0.4849]]}, "definitions": "The barrier for holes is the channel's valence edge less the insulator's, and that for electrons is the insulator's conduction edge less the channel's. By our own rule, the glass's valence edge passes over one filled level for every 20 anions, which in oxides usually puts it 0.2 to 0.7 eV under the highest, and with nitrogen can put it further. Its conduction edge passes over up to as many empty levels that are spread over fewer than ten atoms.", "run_times": ["r²SCAN and HSE06 on the channel's crystal in our DFT code (8 atoms): 9 s on 16 vCPUs (AMD EPYC).", "melt, quench and vibrations of the glass with PET-MAD, 6 runs (103 atoms): 2,084 to 2,220 s each on 4 vCPUs (AMD EPYC).", "r²SCAN relaxation of the glass in our DFT code, 6 runs (103 atoms): 127 to 911 s each on 16 vCPUs (AMD EPYC, Intel Xeon).", "levels of the glass in our DFT code, once with HSE06 and twice with dielectric-dependent PBE0, 6 runs (103 atoms): 203 to 425 s each on 16 vCPUs (AMD EPYC, Intel Xeon).", "melt and quench of the insulator on the channel with PET-MAD, 10 runs (221 atoms): 503 to 1,249 s each on 16 vCPUs (AMD EPYC, Intel Xeon).", "r²SCAN relaxation of the stack in our DFT code, 10 runs (221 atoms): 75 to 328 s each on 16 vCPUs (AMD EPYC, Intel Xeon)."]}